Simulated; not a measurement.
{"formula": "LaRh2Al2", "space_group": "P4/nmm", "property": "relaxed structure and formation energy", "method": {"name": "r²SCAN", "program": "dft", "known_error": "On alloys and other crystals with few anions or none in our tests, it missed measured formation enthalpies by 0.05 eV per atom and volumes by 1.5% on average. Its competing phases and elements may have used any of our builds. Put on one zero, their energies agreed within 0.13 meV per atom in nine of ten, but about one magnetic run in fifty ended in another state."}, "notes": ["A learned potential took the relaxation's first steps, and DFT finished it. No distortion of lower symmetry was looked for, except any that an order of spins or orbitals brings, so the crystal may be unstable against one.", "The hull is built from a list of measured and predicted phases of these elements, in the same method. Most of those were relaxed by a learned potential and then loosely by DFT, which in a few left the potential's cell as it was.", "In our tests the cohesive energies of 22 transition metals missed by 0.4 eV per atom on average, and a compound carries its elements' errors in proportion.", "The states at the Fermi level are averaged over about 0.1 eV.", "A label such as Rh1 counts that element's sites, in the structure's order.", "The formation energy is relative to double hcp La, fcc Rh and fcc Al.", "Our list of phases has no other structure of this formula, so none was compared."], "values": {"formation_energy_eV_per_atom": -0.942, "energy_above_hull_meV_per_atom": 43, "cohesive_energy_eV_per_atom": 5.34, "band_gap_eV": 0.0, "states_at_fermi_level_per_eV_per_atom": 0.46, "unenhanced_sommerfeld_coefficient_mJ_per_K2_per_mol_of_atoms": 1.07, "density_g_per_cm3": 7.02, "volume_Å3_per_atom": 18.86, "magnetic_order": "none", "dimensions_of_bonding": 3, "is_polar": false, "nearest_neighbours_Å": {"Rh–Al": 2.46, "La–Rh": 3.25}, "neighbours": {"La": "8 Rh (4 at 3.25 and 4 at 3.32 Å) and 8 Al (4 at 3.30 and 4 at 3.40 Å)", "Rh1": "4 Al at 2.46 Å, 4 Rh at 3.05 Å and 4 La at 3.25 Å", "Rh2": "5 Al (4 at 2.53 and 1 at 2.56 Å) and 4 La at 3.32 Å", "Al1": "4 Rh at 2.53 Å, 4 Al at 3.05 Å and 4 La at 3.40 Å", "Al2": "5 Rh (4 at 2.46 and 1 at 2.56 Å) and 4 La at 3.30 Å"}, "lowest_mixture_of_other_formulas": [{"formula": "LaRhAl", "space_group": "Pnma", "share_of_atoms": 0.6, "formation_energy_eV_per_atom": -0.864, "structure_is_from": "the Materials Project"}, {"formula": "RhAl", "space_group": "Pm-3m", "share_of_atoms": 0.4, "formation_energy_eV_per_atom": -1.167, "structure_is_from": "the Materials Project"}], "energy_above_that_mixture_meV_per_atom": 43}, "structure": {"origin_choice": 2, "cell": {"a": 4.317, "c": 10.123}, "sites": [["La", "2c", 0.25, 0.25, 0.24], ["Rh", "2a", 0.75, 0.25, 0], ["Rh", "2c", 0.25, 0.25, 0.63], ["Al", "2b", 0.75, 0.25, 0.5], ["Al", "2c", 0.25, 0.25, 0.883]], "relaxed_in": "r²SCAN", "before_relaxation": {"source": "a calculated one from the Open Quantum Materials Database", "space_group": "P4/nmm", "origin_choice": 2, "cell": {"a": 4.341, "c": 10.153}, "sites": [["La", "2c", 0.25, 0.25, 0.2398], ["Rh", "2a", 0.75, 0.25, 0], ["Rh", "2c", 0.25, 0.25, 0.6307], ["Al", "2b", 0.75, 0.25, 0.5], ["Al", "2c", 0.25, 0.25, 0.882]]}}, "notes_on_the_results": {"notes": ["The relaxed crystal is itself among the listed phases, one from OQMD.", "No lower state came from starting with parallel or opposed spins."]}, "run_times": {"relaxation_and_ground_state": ["The learned potential PET-MAD, first guess at the structure, which DFT may not use (10 atoms): 12 s on 4 vCPUs (Intel Xeon).", "r²SCAN single point, 8 runs (10 atoms): from 7 s (192 k-points, light settings) to 20 s (192 k-points, spin-polarised, light settings) on 4 vCPUs (AMD EPYC), summing to 1.7 min.", "r²SCAN single point, 4 runs (20 atoms, spin-polarised, light settings): from 8 s (98 k-points) to 14 s (96 k-points) on 16 vCPUs (AMD EPYC), summing to 47 s.", "r²SCAN relaxation (10 atoms, 196 k-points, 5 steps): 16 s on 4 vCPUs (AMD EPYC).", "r²SCAN single point with band energies (10 atoms, 256 k-points, bands at 126 k-points): 10 s on 16 vCPUs (AMD EPYC).", "Together these used 24 vCPU-minutes."]}}